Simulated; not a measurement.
{"formula": "MnMoF6", "space_group": "R-3", "property": "refractive index and optical absorption", "method": {"name": "r²SCAN+U by independent particles, moved to HSE06's gap, without excitons, local fields, phonons or spin–orbit coupling", "program": "dft", "known_error": "We have no test on magnets, and in our tests on 54 other crystals with direct gaps over 1.2 eV, it missed the refractive index measured below the gap by 3% on average."}, "notes": ["In a magnet one shift for all transitions is crude, and those within an ion's own shell, which colour many such crystals, are missing.", "The onsets share the error of HSE06's gap. In our tests on 44 magnetic insulators of 3d metals, HSE06 missed the measured gap, mostly an edge of absorption, by 0.7 eV on average, and was usually too wide.", "Coordinates of k are in the reciprocal axes of the conventional cell.", "The remaining notes are on the crystal's structure and ground state.", "The gap in r²SCAN+U may be too narrow, but a U on Mo or W can also open a gap in a crystal that is really a metal.", "r²SCAN+U can choose the wrong magnetic order, or give one to a crystal that really has none."], "caution": "Some of these results are doubtful; see the notes after them.", "values": {"refractive_index_at_long_wavelengths": 1.6, "electronic_permittivity": 2.58, "refractive_index_at_589_nm": 1.64, "refractive_index_at_589_nm_by_polarisation": {"across c": 1.63, "along c": 1.66}, "birefringence_at_long_wavelengths": 0.023, "birefringence_at_589_nm": 0.033, "abbe_number": null, "onset_of_direct_absorption_at_1_per_μm_eV": 2.39, "onset_above_band_gap_eV": 0.12, "onset_of_direct_absorption_at_10_per_μm_eV": 4.52, "direct_absorption_at_589_nm_per_μm": 0, "efficiency_of_an_ideal_solar_cell_0.5_μm_thick_by_direct_absorption_percent": 2.8}, "structure": {"cell": {"a": 5.188, "c": 14.522}, "sites": [["Mn", "3a", 0, 0, 0], ["Mo", "3b", 0, 0, 0.5], ["F", "18f", 0.0158, 0.3794, 0.2477]], "relaxed_in": "r²SCAN+U (U = 1.7 eV on Mn and 2.7 eV on Mo)", "starting_structure": "a guess, made by putting other elements into another crystal's structure, and relaxing or resizing it with learned potentials"}, "ground_state": {"method": "r²SCAN+U", "program": "dft", "energy_above_hull_meV_per_atom": 0, "magnetic_order": "ferrimagnetic"}, "notes_on_the_results": {"notes": ["Every transition is moved up by 0.31 eV, which makes the least direct gap 2.36 eV, as in HSE06. The band gap in HSE06 is 2.27 eV, and without phonons nothing is absorbed between the two.", "The transition across r²SCAN+U's least direct gap, at the zone-boundary point k = (0.5, 0, 0.5), is forbidden or nearly so: its Kane energy 2|p|²/m is under 0.01 eV. No transition at that point up to 3.0 eV higher has a mean Kane energy of 1 eV.", "Some polarisation reaches 1 per μm at 2.37 eV, but from 2.52 to 3.37 eV none does, and only at 4.46 eV do they all. By axis, it is first reached at 4.43 eV across c and 2.37 eV along c. In between, the strongest absorption falls back to 0.00 per μm, at 2.68 eV.", "Up to 9 eV, the mean ε₂, smoothed by 0.1 eV, has peaks of 1.4 at 4.7 eV, 2.0 at 5.8 eV, 1.8 at 6.8 eV and 1.5 at 8.0 eV.", "The mean index doesn't rise from 656 nm to 486, where it is 1.63 and 1.62, so it has no Abbe number.", "Sunlight (AM1.5G) offers 9.4 mA/cm² above the band gap of 2.27 eV, of which a film 500 nm thick on a mirror, with no reflection at its front, absorbs 1.6 by direct transitions. With only the radiative loss of a perfect absorber with that gap, a film's efficiency would be 2.8%.", "A weaker band lies below the main absorption, and the onset at 1 per μm may be either's."]}, "run_times": {"this_property": ["HSE06 single point with band energies, 2 runs (8 atoms, 4×4×4 k-mesh, bands at 1 k-point, spin-polarised): 14 to 21 s each on 16 vCPUs (AMD EPYC).", "PBEsol+U single point, 2 runs (8 atoms, 25 k-points, spin-polarised): 5 to 6 s each on 4 vCPUs (AMD EPYC).", "PBEsol+U search for the lowest filling of the orbitals (8 atoms, 25 k-points, spin-polarised, light settings): 16 s on 4 vCPUs (AMD EPYC).", "r²SCAN+U single point with independent-particle optics (8 atoms, 7×7×7 k-mesh, 72 bands, k·p interpolation between the k-points, spin-polarised): 62 s on 4 vCPUs (AMD EPYC).", "r²SCAN+U single point with independent-particle optics (8 atoms, 7×7×7 k-mesh, 1 k-point for the optics, 23 empty bands, spin-polarised): 37 s on 4 vCPUs (AMD EPYC).", "Together these used 18 vCPU-minutes."]}}